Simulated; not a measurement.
{"formula": "Zr12InAl3", "space_group": "P4/mmm", "property": "electron–phonon coupling and superconductivity", "method": {"name": "Harmonic phonons and their coupling to the electrons by linear response in r²SCAN, without spin–orbit coupling, and then the isotropic Eliashberg equations, with an assumed μ* of 0.13, the conventional value (arXiv:cond-mat/9604124), which we take at the phonons' root mean square energy", "program": "dft", "known_error": "In our tests on 39 superconductors it gave 0.3 to 5.5 times the measured transition temperature, and typically 1.3 times, on 20 its λ was typically 1.5 times the value inferred from experiment, and a few metals that hardly superconduct, or don't, got transitions of up to 12 K."}, "notes": ["The mesh of phonons stands for a supercell 13 Å wide. The electrons' smearing of 0.4 eV, with which the phonons were calculated, can hide a weak charge-density wave. For the sums over the Fermi surface, the phonons and their coupling were interpolated onto a much denser mesh.", "Our own script gets the gap at 0 K, which is Δ and not 2Δ, from the isotropic transition by Mitrović's fit, the coherence length from that gap, and the penetration depth from λ and the plasma energy, as means over directions for a crystal without defects."], "caution": "Some of these results are doubtful; see the notes after them.", "values": {"electron_phonon_coupling_lambda": 0.45, "lambda_by_the_element_that_moves": {"Zr": 0.4, "In": 0.03, "Al": 0.02}, "three_lowest_branches_share_of_lambda_percent": 10, "most_strongly_coupled_share_of_the_zone_that_gives_half_of_lambda_percent": 37, "superconducting_temperature_K": 0.73, "superconducting_temperature_at_other_mu_star_K": {"0.10": 1.4, "0.16": 0.31}, "superconducting_temperature_anisotropic_K": 0.72, "superconducting_temperature_by_mcmillans_formula_K": 0.81, "superconducting_temperature_by_allen_and_dynes_formula_K": 0.82, "superconducting_gap_meV": 0.11, "london_penetration_depth_nm": 69, "coherence_length_nm": 490, "sommerfeld_coefficient_with_phonon_enhancement_mJ_per_K2_per_mol_of_formula_units": 37, "states_of_both_spins_at_fermi_level_per_eV_per_atom": 0.68, "plasma_energy_eV": 3.4, "root_mean_square_fermi_speed_1e6_m_per_s": 0.38, "coupling_weighted_logarithmic_mean_phonon_energy_meV": 16, "coupling_weighted_root_mean_square_phonon_energy_meV": 18, "lambda_times_mean_square_phonon_energy_meV2": 140, "phonon_energy_below_which_half_of_lambda_lies_meV": 16, "highest_phonon_energy_meV": 32}, "structure": {"cell": {"a": 4.401, "c": 17.59}, "sites": [["Zr", "1a", 0, 0, 0], ["Zr", "1b", 0, 0, 0.5], ["Zr", "2g", 0, 0, 0.2525], ["Zr", "4i", 0, 0.5, 0.1296], ["Zr", "4i", 0, 0.5, 0.3762], ["In", "1c", 0.5, 0.5, 0], ["Al", "1d", 0.5, 0.5, 0.5], ["Al", "2h", 0.5, 0.5, 0.2521]], "relaxed_in": "r²SCAN", "starting_structure": "a calculated one from the Alexandria database"}, "ground_state": {"method": "r²SCAN", "program": "dft", "energy_above_hull_meV_per_atom": 1, "magnetic_order": "none"}, "notes_on_the_results": {"notes": ["The anisotropic transition temperature is from equations that let the gap vary over the Fermi surface, and follow the density of states away from the Fermi level. At a quarter of that temperature, the middle 90% of the states at the Fermi level have gaps of 0.094 to 0.125 meV, a spread of 29% of their mean. With a transition under 1 K, that spread is unsure, and isn't among the values.", "With an eighth of the points on the mesh for the Fermi surface, λ comes out within 1%, and the transition within 0.1 K. The full mesh's density of states is within 3% of the converged one. The phonons' own mesh wasn't refined. The phonons were calculated directly at none of the wavevectors that would double the primitive cell, so an instability there could be missed."]}, "run_times": {"this_property": ["r²SCAN single point, 2 runs (16 atoms): 12 s (32 k-points) and 34 s (256 k-points) on 4 vCPUs (Intel Xeon).", "r²SCAN relaxation (16 atoms, 144 k-points, 3 steps): 15 s on 16 vCPUs (Intel Xeon).", "r²SCAN DFPT electron–phonon coupling with its ground state, Boltzmann resistivity and Eliashberg equations (16 atoms, 243 k-points, 9-point q-mesh, 1,944-point fine k- and q-mesh): 45 min on 60 vCPUs (Intel Xeon).", "Together these used 45 vCPU-hours."]}}